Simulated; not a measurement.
{"formula": "C9H17NO6", "space_group": "P2_1", "property": "pair of antisites", "of": {"defect": "N and O on each other's sites", "charge": 0}, "method": {"name": "r²SCAN+rVV10 supercell, relaxed in a fixed cell", "program": "dft", "known_error": "It wasn't checked against measurement; in our tests larger cells changed it by up to 0.52 eV, and may change it by more where the two atoms aren't neighbours or leave their sites."}, "notes": ["Two nearby atoms of unlike elements, from among N and O, were exchanged in a supercell of 198 atoms that repeats every 8.7 Å, and all atoms were relaxed in the fixed cell.", "Only the neutral defect was calculated, though in a crystal with a gap a charged one may cost less.", "An element's sites are numbered in the order in which the structure lists them.", "The remaining notes are on the crystal's structure and ground state.", "The gap in r²SCAN+rVV10 is typically 20 to 30% too narrow, by our tests."], "structure": {"cell": {"a": 4.753, "b": 16.596, "c": 6.528, "beta": 100.17}, "sites": [["C", "2a", -0.0043, 0, 0.2724], ["C", "2a", 0.0178, 0.7551, 0.1664], ["C", "2a", 0.0573, 0.1655, 0.8216], ["C", "2a", 0.1327, 0.9499, 0.6321], ["C", "2a", 0.1987, 0.2051, 0.1763], ["C", "2a", 0.2927, 0.1525, 1.0103], ["C", "2a", 0.2481, 0.9758, 0.4371], ["C", "2a", 0.3817, 0.9345, 0.8086], ["C", "2a", 0.4237, 0.2219, 0.3662], ["H", "2a", 0.0079, 0.1789, 0.2217], ["H", "2a", 0.0471, 0.8136, 0.8837], ["H", "2a", 0.0157, 1.0018, 0.6791], ["H", "2a", 0.0774, 0.2933, 0.7284], ["H", "2a", 0.1276, 0.628, 0.1647], ["H", "2a", 0.1218, 0.1506, 0.6741], ["H", "2a", 0.2319, 0.3979, 0.4794], ["H", "2a", 0.3229, 0.0899, 0.0583], ["H", "2a", 0.2465, 0.7671, 0.1961], ["H", "2a", 0.2765, 0.318, 0.0553], ["H", "2a", 0.2168, 0.4747, 1.0115], ["H", "2a", 0.3376, 0.2575, 0.4811], ["H", "2a", 0.38, 0.9093, 0.2231], ["H", "2a", 0.3805, 0.0296, 0.4763], ["H", "2a", 0.4996, 0.1738, 0.9798], ["H", "2a", 0.395, 0.7548, 0.6746], ["H", "2a", 0.4973, 0.6646, 0.5642], ["O", "2a", 0.0276, 0.4576, 0.8978], ["O", "2a", 0.0444, 0.3815, 0.4025], ["O", "2a", 0.1635, 0.5544, 0.6945], ["O", "2a", 0.3943, 0.8706, 0.9129], ["O", "2a", 0.4158, 0.9127, 0.3743], ["O", "2a", 0.4371, 0.491, 0.1621], ["N", "2a", 0.1015, 0.2805, 0.0537]], "relaxed_in": "r²SCAN+rVV10", "starting_structure": "a measured one from the Crystallography Open Database"}, "values": {"energy_to_exchange_two_nearby_atoms_eV": 1.27}, "ground_state": {"method": "r²SCAN+rVV10", "program": "dft", "energy_above_hull_meV_per_atom": 132, "magnetic_order": "none"}, "notes_on_the_results": {"notes": ["The cheapest pair is N–O2 (2.88 Å), whose exchange takes 1.27 eV.", "The mean distance to the atoms that were nearest to each site goes from 1.04 to 1.80 Å with O on N's site (2 H, which end at 1.52 to 2.07 Å) and from 0.98 to 1.02 Å with N on O2's site (1 H). Those atoms are each site's nearest before the swap, and needn't be so afterwards. The distances that shorten by 0.4 Å or more, to under 3.6 Å, are 1 H–N from 2.16 to 1.02 Å, 1 H–O from 1.77 to 1.03 Å, 1 C–H from 2.58 to 2.00 Å, 1 C–H from 2.87 to 2.03 Å, 1 H–N from 3.46 to 2.06 Å, 1 C–H from 3.17 to 2.30 Å and 28 more, which may include new bonds. In all, 3 H move by 0.7 to 1.6 Å.", "The crystal's gap in r²SCAN+rVV10 is 5.18 eV, and the swap leaves 2.0 empty states in it, about 4.8 eV above the valence band. Its filled levels lie up to about 0.2 eV above the valence band.", "A learned potential (PET-OMat) gave DFT its first guesses, and found no other low minimum by pushing the atoms around this pair, leaving aside any in which it goes back. Also relaxed: N–O5 (4.58 Å), 0.09 eV higher; N–O4 (2.83 Å) from its first guess, 0.46 eV higher; N–O4 (2.83 Å) from a pushed guess, 0.51 eV higher; N–O4 (2.80 Å), 0.56 eV higher; N–O6 (3.85 Å), 1.00 eV higher; N–O5 (4.49 Å), 1.04 eV higher. Further pairs were relaxed only with that potential, which puts N–O5 (4.03 Å), N–O1 (3.11 Å) and N–O3 (4.37 Å) higher, though it can misrank them. The relaxation kept any symmetry that the pair has, which may be all that stops its atoms from going back.", "The remaining notes are on the crystal's structure and ground state.", "Its volume ends 7% smaller than in the measured structure from which it began. The calculation leaves out thermal and zero-point expansion."]}, "run_times": {"this_property": ["Choice of a supercell: 1 s on 16 vCPUs (Intel Xeon).", "The learned potential PET-OMat, relaxations of a supercell with an antisite pair (198 atoms, 9 defect positions): 10 min on 16 vCPUs (Intel Xeon).", "r²SCAN+rVV10 relaxation in a fixed cell, 8 runs (198 atoms, 4 k-points): from 37 s (11 steps) to 70 s (13 steps) on 16 vCPUs (AMD EPYC), summing to 6.5 min.", "r²SCAN+rVV10 single point, 18 runs: from 9 s (66 atoms, 12 k-points) to 59 s (198 atoms, 4 k-points, spin-polarised) on 16 vCPUs, summing to 10 min.", "Together these used 7.1 vCPU-hours.", "Its runs, timed or not, include those on the perfect crystal."]}}